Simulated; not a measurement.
{"formula": "ScFe6Ga6", "space_group": "Immm", "property": "surface energy and work function", "of": {"face": "(1 0 1)", "terminations": ["Ga, with Ga at 0.09 Å and 4 Fe at 0.77 Å beneath it as cut", "ScFe2Ga2, with Ga at 1.38 Å beneath it as cut"]}, "method": {"name": "r²SCAN on a slab", "program": "dft", "known_error": "In our r²SCAN tests on four faces of Fe and Ni, work functions were 0.25 to 1.0 eV too low, and Fe's mean surface energy matched measurement; other magnets' are untested."}, "notes": ["The slab was started in the crystal's magnetic order, and no other was tried at the face.", "The surface stress is rough: in our test on one face of a metal, it went from 0.8 to 1.9 N/m with the mesh and the thickness.", "The moments are sizes, for each element's outermost atoms, however deep those lie. Each is within a sphere whose radius is about 0.4 of its atom's shortest bond, so a change in that bond at the face changes the value by that alone.", "The slab's two sides differ, so its energy and stress are their means, and any pair of numbers is in the order of the terminations.", "The slab is bare and stoichiometric. A learned potential (PET-OMat) chose its cut and starting positions, from which r²SCAN relaxed it, with its middle held. A reconstruction may have been missed, and no other thickness was tried.", "The remaining notes are on the crystal's structure and ground state.", "r²SCAN can give a metal moments that are too large, or that the real one lacks, and can choose the wrong order."], "values": {"mean_surface_energy_J_per_m2": 1.72, "work_function_eV": [4.44, 4.15], "mean_tensile_surface_stress_averaged_over_directions_N_per_m": 0.5, "outer_atoms_move_out_from_slab_middle_A": [{"Ga": -0.09}, {"Fe": -0.07, "Ga": 0.04, "Sc": -0.23}], "moment_within_spheres_of_topmost_atoms_μB": [{"Fe": 2.66}, {"Fe": 2.78}], "their_moment_within_spheres_in_the_crystal_μB": [{"Fe": 2.42}, {"Fe": 2.41}]}, "structure": {"cell": {"a": 4.974, "b": 8.453, "c": 8.561}, "sites": [["Sc", "2a", 0, 0, 0], ["Fe", "4h", 0, 0.2571, 0.5], ["Fe", "8k", 0.25, 0.25, 0.25], ["Ga", "4g", 0, 0.3278, 0], ["Ga", "4i", 0, 0, 0.3416], ["Ga", "4j", 0.5, 0, 0.1791]], "relaxed_in": "r²SCAN", "starting_structure": "a measured one from the Crystallography Open Database", "slab": {"atoms": 39, "thickness_A": 12.9, "surface_cell": {"a": 6.51, "b": 6.51, "gamma": 99.0}}}, "ground_state": {"method": "r²SCAN", "program": "dft", "energy_above_hull_meV_per_atom": 0, "magnetic_order": "ferromagnetic"}, "notes_on_the_results": {"notes": ["The cut breaks 19.1 Fe–Ga (2.53 to 2.59 Å), 19.1 Ga–Ga (2.85 to 3.18 Å), 9.6 Fe–Fe (2.48 to 2.49 Å), 9.6 Sc–Fe (3.23 to 3.25 Å) and 7.2 Sc–Ga (2.92 Å) bonds per nm², for the two new faces together."]}, "run_times": {"this_property": ["The learned potential PET-OMat, first guess at the structure, which DFT may not use (13 atoms): 7 s on 4 vCPUs (Intel Xeon).", "The learned potential PET-OMat, screening and relaxations of candidate slabs, 3 runs (at most 96 atoms): from 84 s (1 face) to 1.9 min (12 faces) on 16 vCPUs, summing to 4.7 min.", "r²SCAN relaxation in a fixed cell (39 atoms, 40 k-points, spin-polarised, cell with vacuum, 5 steps): 92 s on 16 vCPUs (AMD EPYC).", "r²SCAN single point, 3 runs (spin-polarised): from 88 s (13 atoms, 1,232 k-points) to 3.0 min (26 atoms, 605 k-points) on 16 vCPUs, summing to 6.8 min.", "r²SCAN single point (13 atoms, 1,296 k-points, spin-polarised): 5 s on one H100 GPU.", "r²SCAN relaxation in a fixed cell, 3 runs (spin-polarised, cell with vacuum): from 85 s (26 atoms, 64 k-points, 4 steps) to 2.6 min (52 atoms, 24 k-points, 5 steps) on 16 vCPUs (AMD EPYC), summing to 5.8 min.", "r²SCAN single point, 4 runs (spin-polarised): from 53 s (13 atoms, 11×11×11 k-mesh) to 3.4 min (52 atoms, 55 k-points, cell with vacuum) on 16 vCPUs (AMD EPYC), summing to 9.2 min.", "Together these used 7.5 vCPU-hours and 5 s of an H100.", "These runs were for 4 cuts of its faces together."]}}